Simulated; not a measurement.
{"formula": "Ca2Ta2O7", "space_group": "C2/m", "property": "point defect", "of": {"defect": "Ni on Ta's site"}, "method": {"name": "r²SCAN supercell at one k-point, searched from several starting structures in PBEsol, relaxed in VASP, given its energies by single points in our DFT code, corrected for its size, and set against HSE06's band edges", "program": "VASP 6.6.1 for the supercells' structures, with our DFT code for their energies, our DFT code for the band edges and the permittivity, and pydefect 0.10.1 for the correction", "known_error": "Twenty-nine levels of Ti to Cu, nearly all in tetrahedral semiconductors, were 0.2 eV from measured ones on average, but both in gaps of over 3.5 eV were 0.8 too high; formation energies were 0.5 eV off for Schottky and Frenkel pairs, nearly all in halides, and a like calculation of neutral oxygen vacancies was 0.8 eV off. All those tests but the oxygen vacancies' had VASP's energies for the supercells, and not our DFT code's. The cells weren't relaxed again in our DFT code, which would usually change the energies only slightly. A capture's relaxation and emission peak are more sensitive to that."}, "notes": ["Charges from +3 to −4 were calculated, in a supercell of 66 atoms whose images lie 9.7 Å apart. There, at one mean-value k-point, away from Γ, VASP relaxed 43 defect structures with PBEsol, and then, with r²SCAN, the best at each charge that the defect held. A relaxation stops, often at its first step in the second functional, once it is predicted to gain under 4 meV more in the first or 8 meV in the second, and that gain is counted. One that runs out of steps may have up to 50 meV left. The size correction (after Kumagai and Oba) uses a static permittivity of 6.7 to 14.2 by axis.", "The remaining notes are on the crystal's structure and ground state.", "In a wide-gap oxide of Ti, V, Nb, Ta, Mo or W, the gap in r²SCAN is typically 0 to 15% below the measured edge of absorption, by our tests."], "caution": "Some of these results are doubtful; see the notes after them.", "values": {"host_band_gap_eV": 6.25, "stable_charges": [2, 1, 0, -1, -2, -3], "further_charges_may_be_stable": true, "transition_levels": [{"charges": "+2/+1", "above_valence_band_eV": 1.18, "below_conduction_band_eV": 5.07}, {"charges": "+1/0", "above_valence_band_eV": 1.34, "below_conduction_band_eV": 4.91}, {"charges": "0/-1", "above_valence_band_eV": 1.86, "below_conduction_band_eV": 4.38}, {"charges": "-1/-2", "above_valence_band_eV": 2.94, "below_conduction_band_eV": 3.31}, {"charges": "-2/-3", "above_valence_band_eV": 5.08, "below_conduction_band_eV": 1.17}], "formation_energy_with_fermi_level_at_valence_band_top_eV": {"+3": 1.88, "+2": 1.22, "+1": 2.4, "0": 3.74, "-1": 5.6, "-2": 8.54, "-3": 13.63, "-4": 20.55}, "formation_energy_with_fermi_level_in_mid_gap_eV": 2.29, "growth_for_these_energies": {"favours_the_defect": "most", "chemical_potentials_from_elements_at_0_K_eV": {"Ni": -1.24, "Ta": -8.61}, "in_equilibrium_with": ["the phases into which the crystal would decompose, in its place", "O₂ gas at 1000 K and 1 bar", "solid Ca₅Ta₄O₁₅ (structure by analogy)", "solid CaTa₂O₆ from the Materials Project", "solid NiO from the Materials Project"]}, "unpaired_electrons": {"+2": null, "+1": 2, "0": null, "-1": null, "-2": 3, "-3": 2}, "capture_of_a_carrier": {"charge_before": -1, "captures": "electron", "zero_phonon_line_eV": 3.31, "relaxation_energy_eV": 0.82, "mean_phonon_energy_meV": 74, "huang_rhys_factor": 11.1, "classical_barrier_to_nonradiative_capture_eV": 1.89, "emission_peak_if_radiative_eV": 2.49, "emission_width_at_300_K_eV": 0.61}}, "structure": {"cell": {"a": 6.709, "b": 9.698, "c": 5.514, "beta": 100.68}, "sites": [["Ca", "4g", 0, 0.3122, 0], ["Ta", "4i", 0.255, 0, 0.3906], ["O", "2c", 0, 0, 0.5], ["O", "4i", 0.4345, 0, 0.707], ["O", "8j", 0.2265, 0.1588, 0.2055]], "relaxed_in": "r²SCAN", "starting_structure": "a calculated one from the Alexandria database"}, "ground_state": {"method": "r²SCAN", "program": "our DFT code", "energy_above_hull_meV_per_atom": 58, "magnetic_order": "none"}, "notes_on_the_results": {"notes": ["Aligned by the mean electrostatic potential, HSE06's valence-band top lies 0.72 eV below r²SCAN's, and its conduction-band bottom 0.41 eV above r²SCAN's, whose gap is 5.12 eV with the supercell's settings. These values leave out spin–orbit coupling, which narrows the ground state's gap by 0.05 eV. Unless it is said below, a deep level stays put while those edges move, so its depth changes by that edge's shift.", "The formation energies and levels are from single points in our DFT code with r²SCAN, at the same k-point, on the structures that VASP relaxed: the perfect cell's and the defect's at charges of +3, +2, +1, 0, −1, −2, −3 and −4. The elements' energies are our DFT code's too, as the chemical potentials are. The structures, the spins, the orbitals that decide which states count and the relaxation that follows a capture are VASP's. So are r²SCAN's own gap and band edges above, and the energy by which the perfect crystal traps a carrier, which therefore compares only roughly with the energies here.", "At a charge of −3, with two unpaired electrons and 84% of the atoms' spin on one Ni, it has 3 O at 1.84 to 1.91 Å, where Ta had 4 O at 1.84 to 1.93 Å (of which 1 O is now 2.46 Å away), and lies 0.3 Å off the site. At a charge of −2, with three unpaired electrons and 69% of the atoms' spin on one Ni, it has 4 O at 1.80 to 1.95 Å, where Ta had 4 O at 1.84 to 1.93 Å. At a charge of −1, with four unpaired electrons and 55% of the atoms' spin on one Ni, it has 4 O at 1.75 to 1.92 Å, where Ta had 4 O at 1.84 to 1.93 Å. At a charge of 0, with one unpaired electron and 44% of the atoms' spin on one Ni, it has 5 O at 1.74 to 1.95 Å, where Ta had 4 O at 1.84 to 1.93 Å. At a charge of +1, with two unpaired electrons and 55% of the atoms' spin on one Ni, it has 5 O at 1.73 to 2.00 Å, where Ta had 4 O at 1.84 to 1.93 Å, and lies 0.3 Å off the site, and one O atom has moved 1.3 Å off its site, and two O have formed a bond of 1.45 Å.", "These energies put the crystal 49 meV per atom above its competing phases of other formulas, so it is taken as level with them, which narrows the chemical potentials' range or fixes them.", "At a charge of −1 the defect can capture an electron from the conduction-band bottom, which frees 3.31 eV. The atoms then move, by 1.4 amu^½ Å in mass-weighted distance, and give 0.82 eV to phonons, so the emission peaks at 2.49 eV. Of that relaxation, 0.40 eV is the correction for the cell's size, mostly for the ions' polarisation beyond it. The motion and its forces are only those within the cell. By the forces that set off that motion, the phonons' mean energy is 74 meV, and so the Huang–Rhys factor is 11. That makes the band 0.58 eV wide at half its height in the cold, and 0.61 eV at 300 K. The two states' parabolas cross 1.9 eV up, which is the classical barrier to capture without light. Any error in HSE06's gap passes into these energies. Stiff modes rule the phonons' mean energy, so the Huang–Rhys factor is a lower bound. This isn't the light of a transition within Ni's own d or f shells, which wasn't calculated. The electron is taken from its band's edge, though by this method it first traps itself in this crystal, by 0.74 eV, which would lower the zero-phonon line by as much. In our tests in GaN, this method's emission peaks were 0.15 to 0.9 eV too low.", "Where Ni has a partly filled d or f shell, its levels are less sure, since r²SCAN misplaces such a shell. The spin isn't settled, since with five unpaired electrons the charge of +2 lies only about 0.14 eV higher than with three; and with three unpaired electrons the charge of 0 lies only about 0.09 eV higher than with one; and with two unpaired electrons the charge of −1 lies only about 0.12 eV higher than with four. At a charge of −4 a state with three unpaired electrons lay lowest in PBEsol, but had some of its charge in a band. So the one that was kept, with one unpaired electron, may be an excited state, and that charge more stable than it seems.", "O₂ is taken as no richer than at 1000 K and 1 bar, and all else is at 0 K. With the Fermi level less than 1.98 eV below the conduction-band bottom its energy is below zero, so it would form until it had pushed the Fermi level back.", "The size correction reaches 3.4 eV, so the energy at a charge of +3, −3 and −4 is less sure. The charge +1 is stable by only 0.08 eV, which is within this method's error, so it may not be stable at all. Its structure at a charge of +2 isn't described here, and may differ by bonds that are broken or made. Only the nearest neighbours are listed, so longer bonds may be left out. In such a compound of Ta, HSE06's gap may be too wide as well as too narrow, and the levels' depths err with it. The edges' error also passes into the formation energies of charged states, and of those with a shallow or localised carrier.", "The remaining notes are on the crystal's structure and ground state.", "The crystal lies 58 meV per atom above another structure of this formula, one built by analogy with a form of Ca₂Nb₂O₇, in space group P2_1.", "Another structure of this formula, a measured one (COD 1001177) in space group Fd-3m, lies 42 meV per atom below the crystal."]}, "run_times": {"this_property": ["Our DFT code, r²SCAN single point (11 atoms, 60 k-points): 6 s on 4 vCPUs (AMD EPYC).", "Our DFT code, HSE06 single point with band energies (11 atoms, 30 k-points, bands at 7 k-points): 57 s on 16 vCPUs (AMD EPYC).", "Our DFT code, r²SCAN single point with band energies (11 atoms, 135 k-points, bands at 4 k-points): 7 s on 4 vCPUs (AMD EPYC).", "Our DFT code, r²SCAN DFPT Γ-point phonons, permittivity and Born charges with their ground state (11 atoms, 60 k-points, further k-points of its own for the field's response): 20 s on 16 vCPUs (AMD EPYC).", "pydefect, finite-size charge corrections, 51 runs: 2 to 4 s each on 4 vCPUs (AMD EPYC), summing to 2.7 min.", "Our DFT code, r²SCAN single point, 9 runs (66 atoms, 1 k-point): from 29 s to 2.6 min (spin-polarised) on 4 vCPUs (Intel Xeon), summing to 16 min.", "Its runs, timed or not, include those on the perfect crystal, and any on an element, but not those behind its hull of competing phases."]}}